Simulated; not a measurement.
{"formula": "BaPt2ZnIn", "space_group": "I-4m2", "property": "orbital make-up of the electronic states", "method": {"name": "r²SCAN, with Löwdin's projections of the states", "program": "our DFT code", "known_error": "In our tests on 61 crystals, our DFT code and VASP agreed within 0.05 eV on a centre and 1 point on a share nine times in ten, but another choice of orbitals often changes a share by 10 to 60% of itself, and typically moves a centre by 0.1 eV, or by 0.3 for an early metal's d and 0.7 for a metal's p."}, "notes": ["Our DFT code projects the states on free atoms' orbitals, made orthogonal by Löwdin's method, and our own script averages over energy, so counts and shares are approximate.", "A shell's centre is the mean energy of the middle 80% of its filled states, over all its element's atoms, and its marks are the means around their 10% and 90% points. Its count includes its share of the bonds, so a formally empty shell has one too.", "In our tests against measurement (in arXiv:1505.05245 and arXiv:2007.11150), r²SCAN put the d states of Zn and Cd 1.6 to 3.2 eV too high.", "Energies are from the Fermi level, and states are counted down to −12 eV, or −17 for Ba 5p, Zn 3d, In 5s and In 5p. A shell may have gaps between its marks, so its centre is a mean and needn't be a level. Weight in a distant band can pull a mark far out, and the centre too.", "Densities of states are of both spins, and are converged to about 5%, except beside narrow peaks and in dips. Those at the Fermi level are averaged over about 0.1 eV, so beside a steep edge they take in its tail.", "The rest of the states lies in shells that aren't named, such as most elements' outer s, or in no orbital, as between the atoms. Most metals' empty p shells aren't projected on, so their neighbours' counts and shares take in part of that weight.", "The empty d shell of Ba is projected on for the shares, and not for the counts.", "The d shell of Ba is wide enough to take in part of the neighbours' states, so its weight at the Fermi level can be too high.", "These states are calculated without spin–orbit coupling, which would split Ba 5p, In 5p and Pt 5d."], "values": {"filled_shells": {"Ba 5p": {"electrons_per_atom": 6.0, "centre_eV": -13.36, "lower_mark_eV": -13.5, "upper_mark_eV": -12.6}, "Pt 5d": {"electrons_per_atom": 9.3, "centre_eV": -3.04, "lower_mark_eV": -4.4, "upper_mark_eV": -1.8}, "Zn 3d": {"electrons_per_atom": 10.0, "centre_eV": -7.29, "lower_mark_eV": -7.4, "upper_mark_eV": -7.0}, "In 5s": {"electrons_per_atom": 1.5, "centre_eV": -5.78, "lower_mark_eV": -8.0, "upper_mark_eV": -1.0}, "In 5p": {"electrons_per_atom": 2.3, "centre_eV": -3.49, "lower_mark_eV": -7.2, "upper_mark_eV": -0.4}}, "states_at_the_fermi_level_per_eV_per_atom": 0.46, "mean_states_per_eV_per_atom_in_ranges_from_the_fermi_level": {"−1.5 to 0 eV": 0.38, "−0.3 to 0 eV": 0.46, "0 to 0.3 eV": 0.44, "0 to 1.5 eV": 0.51}, "shares_at_the_fermi_level_percent": {"In 5p": 28, "Pt 5d": 24, "Ba 5d": 19, "In 5s": 4, "the rest": 24}, "states_at_the_fermi_level_per_eV_per_atom_of_its_element": {"Ba 5d": 0.44, "Pt 5d": 0.28, "Zn 3d": 0.006, "In 5s": 0.092, "In 5p": 0.63}}, "structure": {"cell": {"a": 4.414, "c": 11.621}, "sites": [["Ba", "2a", 0, 0, 0], ["Pt", "4e", 0, 0, 0.3827], ["Zn", "2c", 0, 0.5, 0.25], ["In", "2d", 0, 0.5, 0.75]], "relaxed_in": "r²SCAN", "starting_structure": "a calculated one from the Open Quantum Materials Database"}, "ground_state": {"method": "r²SCAN", "program": "our DFT code", "energy_above_hull_meV_per_atom": 58, "magnetic_order": "none"}, "notes_on_the_results": {"notes": ["Within 1.5 eV of the Fermi level the density of states, per eV and atom and averaged over about 0.1 eV, is highest (0.61) at +0.80 eV. Within 1.5 eV of the Fermi level it is lowest (0.29) at −1.05 eV."]}, "run_times": {"this_property": ["Our DFT code, r²SCAN single point with density of states, 2 runs (5 atoms, 9×9×9 k-mesh, 16×16×16 k-mesh for the density of states): 62 to 67 s each on 4 vCPUs (AMD EPYC).", "Of these, the runs added for the analysis of the shells (methods run: r²SCAN) used 4.5 vCPU-minutes.", "Of these, the runs added for the analysis of the Fermi level (methods run: r²SCAN) used 4.1 vCPU-minutes.", "A calculation may also rest on runs that weren't added for it."]}}